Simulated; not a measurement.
{"formula": "Ga2TeSe4", "space_group": "I4/m", "property": "point defect", "of": {"defect": "As on Se's site"}, "method": {"name": "HSE06 supercell at one k-point, with the atoms held where r²SCAN+rVV10 left them after a search in PBEsol, and corrected for its size", "program": "VASP 6.6.1, with our DFT code for the band gap and the permittivities, and pydefect 0.10.1 for the correction", "known_error": "Only two deep acceptors' levels were checked, which were 0.06 and 0.13 eV deeper than measured; it binds localised holes less deeply than our study in r²SCAN, by up to 2 eV in the widest gaps."}, "notes": ["Charges from +1 to −1 were calculated, in a supercell of 56 atoms whose images lie 12.4 Å apart. There, at one mean-value k-point, away from Γ, VASP relaxed nine defect structures with PBEsol, and then, with r²SCAN+rVV10, the best at each charge that the defect held. A relaxation stops, often at its first step in the second functional, once it is predicted to gain under 4 meV more in the first or 8 meV in the second, and that gain is counted. One that runs out of steps may have up to 50 meV left. The size correction (after Kumagai and Oba) uses a static permittivity of 10 to 23 by axis.", "VASP then ran HSE06 on four of the defect's structures and on the perfect cell, with the atoms held. Those are the states that were stable in r²SCAN or might become so, and the hybrid hasn't tested any other charge. The valence-band top is the perfect cell's highest level, moved by r²SCAN's step from its k-point to the true top, and the gap of 2.2 eV is HSE06's by our DFT code. These values leave out spin–orbit coupling, which hardly changes the ground state's gap.", "Only the nearest neighbours are listed, so longer bonds may be left out.", "The remaining notes are on the crystal's structure and ground state.", "The gap in r²SCAN+rVV10 is typically 20 to 30% too narrow, by our tests."], "values": {"host_band_gap_eV": 2.2, "stable_charges": [1, 0, -1], "transition_levels": [{"charges": "+1/0", "above_valence_band_eV": 0.18, "below_conduction_band_eV": 2.02}, {"charges": "0/-1", "above_valence_band_eV": 0.45, "below_conduction_band_eV": 1.75}]}, "structure": {"cell": {"a": 7.509, "c": 6.402}, "sites": [["Ga", "4d", 0, 0.5, 0.25], ["Te", "2a", 0, 0, 0], ["Se", "8h", 0.1769, 0.3329, 0]], "relaxed_in": "r²SCAN+rVV10", "starting_structure": "a calculated one, made by putting other elements into a structure from the Materials Project or the Crystallography Open Database and relaxing it with the learned potential PET-OMat"}, "ground_state": {"method": "r²SCAN+rVV10", "program": "our DFT code", "energy_above_hull_meV_per_atom": 0, "magnetic_order": "none"}, "notes_on_the_results": {"notes": ["As the Fermi level rises through the gap, the defect's charge goes from +1 to 0, then −1. (+1/0) lies 0.18 eV above the valence-band top and 2.02 eV below the conduction-band bottom. (0/−1) lies 0.45 eV above the valence-band top and 1.75 eV below the conduction-band bottom.", "Counting from the valence-band top, the study from r²SCAN+rVV10's energies, in the same gap, has (+1/0) unsettled at 0.13 eV; (0/−1) at 0.47 eV. That study's energy at a charge of 0 isn't plain r²SCAN's, whose self-interaction tends to spread a carrier. The trapped hole's energy is taken from its orbital, as calculated in the same structure without that carrier.", "At a charge of −1, it has 2 Ga at 2.42 Å and 1 Te at 2.63 Å, where Se had 2 Ga at 2.43 Å and 1 Te at 2.83 Å. At a charge of 0, with one unpaired electron and 63% of the atoms' spin on one Te and one Se, it has 2 Ga at 2.46 Å and 1 Te at 2.63 Å, where Se had 2 Ga at 2.43 Å and 1 Te at 2.83 Å. At a charge of +1, it has 2 Ga at 2.48 Å and 1 Te at 2.63 Å, where Se had 2 Ga at 2.43 Å and 1 Te at 2.83 Å.", "With self-interaction taken out, the study in r²SCAN traps a hole 0.47 eV from the valence-band top, at a charge of 0. Methods can differ by half an eV or more on such a carrier, even on one structure."]}, "run_times": {"this_property": ["Our DFT code, r²SCAN single point, 2 runs (7 atoms): 6 s (45 k-points) and 11 s (6×6×6 k-mesh) on 4 vCPUs (AMD EPYC).", "Our DFT code, r²SCAN single point with band energies, 3 runs (7 atoms, 45 k-points): from 6 s to 9 s (both of those: bands at 45 k-points) on 4 vCPUs (AMD EPYC), summing to 24 s.", "Our DFT code, HSE06 single point with band energies (7 atoms, 45 k-points, bands at 8 k-points): 3.1 min on 16 vCPUs (Intel Xeon).", "Our DFT code, r²SCAN single point with band energies (7 atoms, 108 k-points, bands at 4 k-points): 7 s on 4 vCPUs (Intel Xeon).", "Our DFT code, r²SCAN DFPT Γ-point phonons, permittivity and Born charges with their ground state (7 atoms, 96 k-points, further k-points of its own for the field's response): 39 s on 16 vCPUs (Intel Xeon).", "pydefect, finite-size charge corrections, 41 runs: 2 to 3 s each on 4 vCPUs (AMD EPYC), summing to 1.8 min.", "Its runs, timed or not, include those on the perfect crystal, and the semilocal search for the defect's structures."]}}